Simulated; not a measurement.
{"formula": "Sr2BiSnO6", "space_group": "P2_1/c", "property": "Mössbauer parameters", "of": {"nucleus": "119Sn"}, "method": {"name": "r²SCAN", "program": "dft", "known_error": "In our tests its isomer shifts missed 27 measured ones by 0.12 mm/s on average, and its splittings were typically a quarter off, and too large for tin(II)."}, "notes": ["The parameters are for atoms at rest. Velocities are for the γ ray of 23.87 keV. The splitting has the sign of eQVzz, for the excited level's tabulated quadrupole moment Q of −132 mb (Stone, IAEA, INDC(NDS)-0833, 2021).", "The isomer shift is against CaSnO₃ or SnO₂, from the density at the nucleus by a straight line that is fitted to the measured shifts of 27 sites. How well it ranks similar crystals hasn't been tested.", "Spin–orbit coupling is left out, which can move the gradients at and beside Bi and Sn. In our tests it moved some heavy elements' by next to nothing, and Bi's in Bi₂Se₃ by over half."], "caution": "The crystal's structure or ground state is in some doubt; see the notes after the results.", "structure": {"cell": {"a": 5.847, "b": 5.944, "c": 10.153, "beta": 125.02}, "sites": [["Sr", "4e", 0.2606, 0.0413, 0.7501], ["Bi", "2a", 0, 0, 0], ["Sn", "2d", 0.5, 0, 0.5], ["O", "4e", 0.1729, 0.0274, 0.259], ["O", "4e", 0.2622, 0.7017, 0.0447], ["O", "4e", 0.3469, 0.2188, 0.0471]], "relaxed_in": "r²SCAN", "starting_structure": "a calculated one from the Alexandria database"}, "values": {"sites": {"Sn": {"isomer_shift_mm_per_s": 0.32, "quadrupole_splitting_mm_per_s": -0.11, "Vzz_1e21_V_per_m2": 1.34, "asymmetry": 0.34, "Vzz_axis": "at 54° to its shortest bond (to O)"}}}, "ground_state": {"method": "r²SCAN", "program": "dft", "energy_above_hull_meV_per_atom": 43, "magnetic_order": "none"}, "notes_on_the_results": {"notes": ["By Löwdin's projections, Sn's valence shell holds 0.80 s and 1.50 p electrons, of which the p orbital along the axis of Vzz holds 0.49 electrons, and the two across it 0.50 each on average. These counts move charge from anions to cations, so they compare only between sites with like neighbours, and to about 0.03 electron. In our tests an imbalance of under 0.2 electron followed the gradient poorly. In a few test crystals an s electron was worth about +3.6 mm/s of shift, and a p electron −0.4.", "The remaining notes are on the crystal's structure and ground state.", "By the formula's charges, its Bi has a partly filled s shell, so in the real crystal those ions may split into two valences and open a gap. In our tests BaBiO₃, SrBiO₃ and BiO₂ were metals with one Bi site, but had gaps in lower forms with two."]}, "run_times": {"this_property": ["r²SCAN single point with electric field gradients, 2 runs (20 atoms): 17 s (288 k-points) and 31 s (640 k-points) on 16 vCPUs (AMD EPYC).", "r²SCAN single point (20 atoms, 288 k-points): 23 s on 16 vCPUs (AMD EPYC).", "Together these used 19 vCPU-minutes."]}}